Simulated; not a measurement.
{"formula": "MgIn2S4", "space_group": "I-42m", "property": "orbital make-up of the electronic states", "method": {"name": "r²SCAN+rVV10, with Löwdin's projections of the states", "program": "our DFT code", "known_error": "In our tests on 61 crystals, our DFT code and VASP agreed within 0.05 eV on a centre and 1 point on a share nine times in ten, but another choice of orbitals often changes a share by 10 to 60% of itself, and typically moves a centre by 0.1 eV, or by 0.3 for an early metal's d and 0.7 for a metal's p."}, "notes": ["Our DFT code projects the states on free atoms' orbitals, made orthogonal by Löwdin's method, and our own script averages over energy, so counts and shares are approximate.", "A shell's centre is the mean energy of the middle 80% of its filled states, over all its element's atoms, and its marks are the means around their 10% and 90% points. Its count includes its share of the bonds, so a formally empty shell has one too.", "Energies are from the valence-band top, and states are counted down to −17 eV. A shell may have gaps between its marks, so its centre is a mean and needn't be a level. Weight in a distant band can pull a mark far out, and the centre too.", "The shares of the highest filled and the lowest empty state are means over any states that are degenerate with them. Those within 0.3 eV can differ, since a flatter band nearby can outweigh that state.", "The rest of the states lies in shells that aren't named, such as most elements' outer s, or in no orbital, as between the atoms. Most metals' empty p shells aren't projected on, so their neighbours' counts and shares take in part of that weight.", "These states are calculated without spin–orbit coupling, which would split In 5p.", "The remaining notes are on the crystal's structure and ground state.", "The gap in r²SCAN+rVV10 is typically 20 to 30% too narrow, by our tests."], "structure": {"cell": {"a": 5.543, "c": 11.323}, "sites": [["Mg", "2a", 0, 0, 0], ["In", "4d", 0, 0.5, 0.25], ["S", "8i", 0.2378, 0.2378, 0.3831]], "relaxed_in": "r²SCAN+rVV10", "starting_structure": "a calculated one from the Alexandria database"}, "values": {"filled_shells": {"In 5s": {"electrons_per_atom": 0.9, "centre_eV": -5.88, "lower_mark_eV": -12.2, "upper_mark_eV": -3.7}, "In 5p": {"electrons_per_atom": 1.5, "centre_eV": null, "lower_mark_eV": null, "upper_mark_eV": -1.4}, "S 3p": {"electrons_per_atom": 4.8, "centre_eV": -1.76, "lower_mark_eV": -4.2, "upper_mark_eV": -0.4}}, "shares_within_0.3_eV_of_the_valence_band_top_percent": {"S 3p": 95, "In 5p": 1, "the rest": 3}, "shares_within_0.3_eV_of_the_conduction_band_bottom_percent": {"In 5s": 41, "S 3p": 26, "In 5p": 2, "the rest": 30}, "shares_of_the_highest_filled_state_percent": {"S 3p": 96, "In 5p": 1, "the rest": 3}, "shares_of_the_lowest_empty_state_percent": {"In 5s": 44, "S 3p": 23, "the rest": 33}}, "ground_state": {"method": "r²SCAN+rVV10", "program": "our DFT code", "energy_above_hull_meV_per_atom": 60, "magnetic_order": "none"}, "notes_on_the_results": {"notes": ["Part of In 5p lies far down, among the s bands, which pull its lower mark down to −11.9 eV, and can pull its centre too, which comes out at −5.14 eV, so neither is given as a value.", "The remaining notes are on the crystal's structure and ground state.", "The crystal lies 60 meV per atom above another structure of this formula, one from the Materials Project in space group Fd-3m."]}, "run_times": {"this_property": ["Our DFT code, r²SCAN+rVV10 single point with density of states (7 atoms, 5×5×5 k-mesh, 11×11×11 k-mesh for the density of states): 13 s on 16 vCPUs (AMD EPYC)."]}}